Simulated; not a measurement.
{"formula": "Zn2Sn2SbAs3", "space_group": "C2", "property": "Mössbauer parameters", "of": {"nucleus": "121Sb"}, "method": {"name": "r²SCAN+rVV10", "program": "dft", "known_error": "In our tests its isomer shifts missed 16 measured ones by 0.5 mm/s on average, and its quadrupole couplings missed 83 measured ones of various elements, three of them Sb's, by 10% in the median."}, "notes": ["The parameters are for atoms at rest. Velocities are for the γ ray of 37.13 keV. The coupling is eQVzz, for the ground level's tabulated quadrupole moment Q of −543 mb (Stone, IAEA, INDC(NDS)-0833, 2021).", "The isomer shift is against InSb, from the density at the nucleus by a straight line that is fitted to the measured shifts of 16 sites. In our tests that line put InSb itself at +0.47 mm/s, and not at zero. How well it ranks similar crystals hasn't been tested.", "Spin–orbit coupling is left out, which can move the gradients at and beside Sn and Sb. In our tests it moved some heavy elements' by next to nothing, and Bi's in Bi₂Se₃ by over half.", "The remaining notes are on the crystal's structure and ground state.", "The ground state's two gaps alone don't show whether spin–orbit coupling has inverted the bands.", "With spin–orbit coupling a gap in r²SCAN+rVV10 is usually too narrow, unless the bands are inverted, so it needn't be nearer the real one than the gap without."], "caution": "The crystal's structure or ground state is in some doubt; see the notes after the results.", "values": {"sites": {"Sb": {"isomer_shift_mm_per_s": 0.14, "quadrupole_coupling_mm_per_s": 11.84, "Vzz_1e21_V_per_m2": -27.0, "asymmetry": 0.59, "Vzz_axis": "at 32° to its shortest bond (to Zn)"}}}, "structure": {"cell": {"a": 13.328, "b": 5.943, "c": 5.956, "beta": 116.46}, "sites": [["Zn", "4c", 0.1314, 0, 0.8672], ["Sn", "4c", 0.1276, 0.4761, 0.3874], ["Sb", "2a", 0, 0.7682, 0], ["As", "2b", 0, 0.2106, 0.5], ["As", "4c", 0.2498, 0.7372, 0.7707]], "relaxed_in": "r²SCAN+rVV10", "starting_structure": "a calculated one from the Open Quantum Materials Database"}, "ground_state": {"method": "r²SCAN+rVV10", "program": "dft", "energy_above_hull_meV_per_atom": 14, "magnetic_order": "none"}, "notes_on_the_results": {"notes": ["By Löwdin's projections, Sb's valence shell holds 1.69 s and 3.85 p electrons, of which the p orbital along the axis of Vzz holds 1.57 electrons, and the two across it 1.14 each on average. These counts move charge from anions to cations, so they compare only between sites with like neighbours, and to about 0.03 electron. In our tests such counts followed large changes of a gradient, but not always those of about 10%. In a few test crystals an s electron was worth about −19 mm/s of shift, and a p electron +1.", "The remaining notes are on the crystal's structure and ground state.", "In r²SCAN+rVV10, a gap as narrow as this crystal's is often half the real one, or less."]}, "run_times": {"this_property": ["r²SCAN+rVV10 single point with electric field gradients (8 atoms, 200 k-points): 34 s on 4 vCPUs (AMD EPYC).", "r²SCAN+rVV10 single point (8 atoms, 200 k-points): 42 s on 4 vCPUs (AMD EPYC).", "Together these used 5.1 vCPU-minutes."]}}